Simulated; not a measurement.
{"property": "core-level binding energies and their shifts (XPS)", "surface": "bare Co(0001)", "species": "Mo(CO)6 (hexacarbonylmolybdenum), after a reaction on the surface. It is split into C5MoO5 (bonded to the surface's Co) and CO (bonded to the surface's Co). Within the adsorbate 1 Mo–C bond opened and 1 Mo–O bond formed.", "structure_from": "r²SCAN+rVV10 in our DFT code relaxed it, after a search with a learned potential. That search was for the whole adsorbate and met this product on the way, so other products may lie lower, and the barrier to it wasn't calculated. In that functional it lies at -3.28 eV from the clean slab and the free adsorbate.", "series": ["Core levels of the products of the adsorption of the metal carbonyls on bare Co(0001), changing the metal", "Core levels of the products of the adsorption of compounds of Mo on bare Co(0001), changing the ligands", "Core levels of the products of the adsorption of Mo(CO)6 on the close-packed faces of bare metals, changing the metal", "Core levels of the products of the adsorption of Mo(CO)6 on the metals, nitrides and oxides that meet in selective deposition, changing the surface"], "slab": "The slab was cut from the bulk crystal, with 4 atomic layers. The lowest 2 are held at the bulk's places. Here its cell has 64 Co, Mo, 6 C and 6 O in all, on 0.84 nm², which makes 1.19 of the added species per nm².", "definition": "A binding energy is the energy that takes one electron out of that atom's core shell, with the other electrons relaxed and the nuclei held, as in the main line of an X-ray photoelectron spectrum (XPS). It counts from the Fermi level. For a shift from a gas, the clean face's work function is added. A shift is this line less the other, so that a positive one is a higher binding energy. Its initial-state part is the change in the depth of the shell's Kohn–Sham level without a hole, and its final-state part is the rest, which is negative where the hole is better screened. Satellites, multiplets and vibrations are left out.", "method": "Plane-wave PAW DFT in VASP 6.6.1, in r²SCAN, RPBE and PBEsol, all on that one structure, with a cutoff of 450 eV, real-space projectors, Gaussian smearing of 0.15 eV, a shifted 3×3 mesh, and the Coulomb kernel cut off across the vacuum. The PAW files are Co, Mo_sv, C and O. Each energy is the difference of two self-consistent total energies, with and without the hole (ΔSCF). The hole is spherical and has no spin, and the rest of the core is frozen. The runs are spin-polarised, with a free moment. The electron goes to the Fermi level. Our own classical correction, for a charge and its mirror image with the calculated dipole, takes out the repulsion of the hole's periodic images. Charges are Bader's, from critic2, and count the hole's own. They're only a rough guide to a shift, since a hole makes its atom's basin swell, and the border between two atoms of one element moves easily. So a species' gain of Bader electrons overstates what the hole draws from the slab, most of all where its atom is bonded to the surface. A bond here is a distance within about 0.4 Å of the sum of two covalent radii.", "scale": "The calculation gives only differences, so each functional is made to match one measured line of each element, which no shift depends on: Mo 3d5/2 at 227.9 eV from the Fermi level in molybdenum (as given by the X-Ray Data Booklet); O 1s at 539.9 eV in H2O gas (as given by Ozaki et al., 2016); C 1s at 290.84 eV in CH4 gas (as given by Wang and Chong, 2025); Co 2p3/2 at 778.06 eV from the Fermi level in CoTe₂ (as given by Shelke et al., 2025).", "known_errors": "Our lab check was on faces of metals, clean and with atoms or small molecules. r²SCAN missed 19 measured shifts of the substrate's own top atoms by 0.07 eV on average, or 20% of their mean size (RPBE by 0.06 eV and PBEsol by 0.06 eV), and by 0.1 at most, and had the right sign in 15 of the 15 of 0.2 eV or more. It missed 34 binding energies by 0.20 eV on average, or 0.05% (RPBE by 0.26 eV and PBEsol by 0.27 eV), and by 0.7 at most. In a change of those from one species or surface to another it missed by 0.29 eV, or 23% of the changes' mean size. That met our own marks. It had no case like this one, with such a species on this sort of substrate, so these values' errors may be larger. A transition metal's own line in a compound is less sure: r²SCAN missed 6 measured shifts of Ti, Cr, Fe and Co between gases by 0.45 eV on average, or 18% (HSE06 by 0.30 eV). The scale of Mo and Co is set in a metallic crystal, and carries over to other materials less well. On such scales r²SCAN's binding energies of gases were off from measurements by -0.1 to +0.1 eV for Sn, -1.2 to -0.3 eV for Ti, -1.1 to -0.3 eV for Cr, +0.3 to +0.4 eV for Fe and +0.2 to +0.9 eV for Co (at most 0.3%), and no other element was tested. A distance between such a line and another element's has that error too, and shifts between like compounds should be surer. On the molecules by which we chose the PAW files, r²SCAN's shifts differed on average from those of all-electron PySCF, whose whole core relaxes, by 0.17 eV for Mo (3%; 4 molecules; 0.04 eV in the final-state part alone), 0.03 eV for O (2%; 8 molecules; 0.05 eV in the final-state part alone), 0.05 eV for C (1%; 10 molecules; 0.03 eV in the final-state part alone) and 0.04 eV for Co (5%; 2 molecules; 0.17 eV in the final-state part alone). In tests on Al, Cu or Ru, a line moved by 0.02 eV on average and 0.07 at most with the holes twice as far apart, at the same coverage (6 holes, in PBEsol); by 0.01 eV on average and 0.02 at most with a finer k-mesh (6 holes, in PBEsol); by 0.04 eV on average and 0.14 at most with a cutoff of 600 eV and exact projectors (6 holes, in r²SCAN). At the top of a tall species the holes' distance moved one by 0.11 eV. No thicker slab of a metal was tested. No shift of a surface species from a free molecule was checked against measurements, and such a one also has the error of the face's vacuum level. The lines are for this coverage, and include the field of the species in the other cells. In three PBEsol tests outside metals, a quarter of the coverage moved a line by 0.14 to 0.37 eV, or 14 to 27% of the species' change to the vacuum level. A line also depends on its structure: bonds 0.02 Å shorter moved one molecule's Hf 4f by 0.22 eV.", "not_calculated": "The lines of 1 further sort of atom in or beside the species.", "substrate": {"about": "Its own lines are of a hole in a supercell of 36 atoms of the bulk crystal, at the slab's calculated lattice. The scales' crystals have lattices of their own, so even a pure metal's line can differ a little from the one that sets its scale.", "binding_energy_eV": {"Co 2p3/2": {"r²SCAN": 778.42, "RPBE": 778.29, "PBEsol": 778.35}}, "clean_face's_work_function_eV": {"r²SCAN": 5.01, "RPBE": 4.78, "PBEsol": 5.1}, "work_function_with_the_species_in_r²SCAN_eV": 5.4}, "lines": [{"line": "Mo 3d5/2", "atom": "Mo1", "which_is": "Mo in C5MoO5, bonded to 5 C and O, and to 2 Co of the surface", "atoms_like_it_with_itself": 1, "bond_lengths_ang": {"C": [1.95, 2.01, 2.07, 2.12, 2.44], "O": [2.28], "surface Co": [2.57, 2.6]}, "height_over_the_clean_face's_outermost_heavy_atom_ang": 2.3, "binding_energy_eV": {"r²SCAN": 227.84, "RPBE": 227.79, "PBEsol": 227.74}, "shifts": [{"from": "free Mo(CO)6's Mo bonded to 6 C", "eV": {"r²SCAN": -1.99, "RPBE": -2.14, "PBEsol": -1.95}, "initial-state_part_in_r²SCAN_eV": 0.61, "final-state_part_in_r²SCAN_eV": -2.6}], "in_r²SCAN": {"bader_charge_without_and_with_the_hole_e": [1.31, 0.93], "species'_gain_of_bader_electrons_with_the_hole": 0.99, "moment_without_and_with_the_hole_muB": [0.15, 0.08], "correction_for_the_hole's_images_already_included_eV": 0.0}}, {"line": "O 1s", "atom": "O2", "which_is": "O in C5MoO5, bonded to C, and to Co of the surface", "atoms_like_it_with_itself": 2, "bond_lengths_ang": {"C": [1.21], "surface Co": [2.1]}, "height_over_the_clean_face's_outermost_heavy_atom_ang": 2.1, "binding_energy_eV": {"r²SCAN": 531.09, "RPBE": 531.01, "PBEsol": 531.13}, "shifts": [{"from": "free Mo(CO)6's O bonded to C", "eV": {"r²SCAN": -3.68, "RPBE": -3.78, "PBEsol": -3.56}, "initial-state_part_in_r²SCAN_eV": -0.62, "final-state_part_in_r²SCAN_eV": -3.06}], "in_r²SCAN": {"bader_charge_without_and_with_the_hole_e": [-1.13, -0.76], "species'_gain_of_bader_electrons_with_the_hole": 0.9, "range_of_the_like_atoms'_initial-state_shifts_from_this_one_eV": [0.0, 0.12], "correction_for_the_hole's_images_already_included_eV": 0.0}}, {"line": "C 1s", "atom": "C3", "which_is": "C in CO, bonded to O, and to 3 Co of the surface", "atoms_like_it_with_itself": 1, "bond_lengths_ang": {"O": [1.18], "surface Co": [1.92, 1.98, 2.02]}, "height_over_the_clean_face's_outermost_heavy_atom_ang": 1.4, "binding_energy_eV": {"r²SCAN": 285.22, "RPBE": 285.12, "PBEsol": 285.32}, "shifts": [{"from": "free Mo(CO)6's C bonded to O and Mo", "eV": {"r²SCAN": -3.16, "RPBE": -3.16, "PBEsol": -2.98}, "initial-state_part_in_r²SCAN_eV": -0.23, "final-state_part_in_r²SCAN_eV": -2.93}], "in_r²SCAN": {"bader_charge_without_and_with_the_hole_e": [0.6, -0.07], "species'_gain_of_bader_electrons_with_the_hole": 1.13, "moment_without_and_with_the_hole_muB": [-0.04, -0.13], "correction_for_the_hole's_images_already_included_eV": 0.0}}, {"line": "C 1s", "atom": "C4", "which_is": "C in C5MoO5, bonded to O and Mo, and to 3 Co of the surface", "atoms_like_it_with_itself": 2, "bond_lengths_ang": {"O": [1.23], "Mo": [2.44], "surface Co": [1.87, 1.97, 2.11]}, "height_over_the_clean_face's_outermost_heavy_atom_ang": 1.5, "binding_energy_eV": {"r²SCAN": 285.14, "RPBE": 285.13, "PBEsol": 285.33}, "shifts": [{"from": "free Mo(CO)6's C bonded to O and Mo", "eV": {"r²SCAN": -3.24, "RPBE": -3.15, "PBEsol": -2.97}, "initial-state_part_in_r²SCAN_eV": -0.02, "final-state_part_in_r²SCAN_eV": -3.22}], "in_r²SCAN": {"bader_charge_without_and_with_the_hole_e": [0.41, -0.29], "species'_gain_of_bader_electrons_with_the_hole": 1.16, "range_of_the_like_atoms'_initial-state_shifts_from_this_one_eV": [0.0, 0.11], "correction_for_the_hole's_images_already_included_eV": 0.0}}, {"line": "C 1s", "atom": "C5", "which_is": "C in C5MoO5, bonded to O and Mo, and to Co of the surface", "atoms_like_it_with_itself": 1, "bond_lengths_ang": {"O": [1.2], "Mo": [1.95], "surface Co": [2.3]}, "height_over_the_clean_face's_outermost_heavy_atom_ang": 2.0, "binding_energy_eV": {"r²SCAN": 285.62, "RPBE": 285.48, "PBEsol": 285.67}, "shifts": [{"from": "free Mo(CO)6's C bonded to O and Mo", "eV": {"r²SCAN": -2.77, "RPBE": -2.8, "PBEsol": -2.63}, "initial-state_part_in_r²SCAN_eV": 0.12, "final-state_part_in_r²SCAN_eV": -2.89}], "in_r²SCAN": {"bader_charge_without_and_with_the_hole_e": [0.54, -0.13], "species'_gain_of_bader_electrons_with_the_hole": 0.96, "correction_for_the_hole's_images_already_included_eV": 0.0}}, {"line": "O 1s", "atom": "O6", "which_is": "O in C5MoO5, bonded to C and Mo", "atoms_like_it_with_itself": 1, "bond_lengths_ang": {"C": [1.23], "Mo": [2.28]}, "height_over_the_clean_face's_outermost_heavy_atom_ang": 2.7, "binding_energy_eV": {"r²SCAN": 531.1, "RPBE": 531.05, "PBEsol": 531.17}, "shifts": [{"from": "free Mo(CO)6's O bonded to C", "eV": {"r²SCAN": -3.67, "RPBE": -3.73, "PBEsol": -3.52}, "initial-state_part_in_r²SCAN_eV": -0.79, "final-state_part_in_r²SCAN_eV": -2.88}], "in_r²SCAN": {"bader_charge_without_and_with_the_hole_e": [-1.15, -0.75], "species'_gain_of_bader_electrons_with_the_hole": 0.99, "correction_for_the_hole's_images_already_included_eV": -0.01}}, {"line": "O 1s", "atom": "O7", "which_is": "O in CO, bonded to C", "atoms_like_it_with_itself": 1, "bond_lengths_ang": {"C": [1.18]}, "height_over_the_clean_face's_outermost_heavy_atom_ang": 2.6, "binding_energy_eV": {"r²SCAN": 530.77, "RPBE": 530.69, "PBEsol": 530.78}, "shifts": [{"from": "free Mo(CO)6's O bonded to C", "eV": {"r²SCAN": -4.01, "RPBE": -4.1, "PBEsol": -3.91}, "initial-state_part_in_r²SCAN_eV": -0.93, "final-state_part_in_r²SCAN_eV": -3.08}], "in_r²SCAN": {"bader_charge_without_and_with_the_hole_e": [-1.08, -0.72], "species'_gain_of_bader_electrons_with_the_hole": 0.97, "correction_for_the_hole's_images_already_included_eV": 0.0}}, {"line": "C 1s", "atom": "C8", "which_is": "C in C5MoO5, bonded to O and Mo", "atoms_like_it_with_itself": 2, "bond_lengths_ang": {"O": [1.14], "Mo": [2.01]}, "height_over_the_clean_face's_outermost_heavy_atom_ang": 3.9, "binding_energy_eV": {"r²SCAN": 285.86, "RPBE": 285.59, "PBEsol": 285.77}, "shifts": [{"from": "free Mo(CO)6's C bonded to O and Mo", "eV": {"r²SCAN": -2.52, "RPBE": -2.68, "PBEsol": -2.52}, "initial-state_part_in_r²SCAN_eV": 0.0, "final-state_part_in_r²SCAN_eV": -2.52}], "in_r²SCAN": {"bader_charge_without_and_with_the_hole_e": [0.94, 0.3], "species'_gain_of_bader_electrons_with_the_hole": 0.92, "moment_without_and_with_the_hole_muB": [0.0, -0.15], "correction_for_the_hole's_images_already_included_eV": 0.0}}, {"line": "Co 2p3/2", "atom": "Co9", "which_is": "surface Co bonded to 9 Co, and to 2 C and Mo of the species", "atoms_like_it_with_itself": 1, "bond_lengths_ang": {"Co": "2.44 to 2.61", "species C": [2.04, 2.11], "species Mo": [2.6]}, "height_over_the_clean_face's_outermost_heavy_atom_ang": 0.1, "doubt": "The atom has a moment, so its measured line is split by the hole's spin, and this is only about the mean of those parts.", "binding_energy_eV": {"r²SCAN": 778.32, "RPBE": 778.22, "PBEsol": 778.27}, "shifts": [{"from": "the substrate's own line", "eV": {"r²SCAN": -0.09, "RPBE": -0.07, "PBEsol": -0.08}, "initial-state_part_in_r²SCAN_eV": -0.08, "final-state_part_in_r²SCAN_eV": -0.01}], "in_r²SCAN": {"bader_charge_without_and_with_the_hole_e": [0.11, 0.01], "moment_without_and_with_the_hole_muB": [1.48, 0.25], "correction_for_the_hole's_images_already_included_eV": 0.0}}, {"line": "Co 2p3/2", "atom": "Co10", "which_is": "surface Co bonded to 9 Co, and to O and C of the species", "atoms_like_it_with_itself": 2, "bond_lengths_ang": {"Co": "2.42 to 2.53", "species O": [2.13], "species C": [2.3]}, "height_over_the_clean_face's_outermost_heavy_atom_ang": 0.0, "doubt": "The atom has a moment, so its measured line is split by the hole's spin, and this is only about the mean of those parts.", "binding_energy_eV": {"r²SCAN": 778.3, "RPBE": 778.12, "PBEsol": 778.19}, "shifts": [{"from": "the substrate's own line", "eV": {"r²SCAN": -0.12, "RPBE": -0.17, "PBEsol": -0.16}, "initial-state_part_in_r²SCAN_eV": -0.14, "final-state_part_in_r²SCAN_eV": 0.02}], "in_r²SCAN": {"bader_charge_without_and_with_the_hole_e": [0.15, 0.03], "moment_without_and_with_the_hole_muB": [1.8, 0.5], "range_of_the_like_atoms'_initial-state_shifts_from_this_one_eV": [0.0, 0.1], "correction_for_the_hole's_images_already_included_eV": 0.0}}, {"line": "Co 2p3/2", "atom": "Co11", "which_is": "surface Co bonded to 9 Co, and to C of the species", "atoms_like_it_with_itself": 6, "bond_lengths_ang": {"Co": "2.40 to 2.51", "species C": [2.02]}, "height_over_the_clean_face's_outermost_heavy_atom_ang": 0.0, "doubt": "The atom has a moment, so its measured line is split by the hole's spin, and this is only about the mean of those parts.", "binding_energy_eV": {"r²SCAN": 778.32, "RPBE": 778.14, "PBEsol": 778.18}, "shifts": [{"from": "the substrate's own line", "eV": {"r²SCAN": -0.09, "RPBE": -0.15, "PBEsol": -0.17}, "initial-state_part_in_r²SCAN_eV": -0.09, "final-state_part_in_r²SCAN_eV": 0.0}], "in_r²SCAN": {"bader_charge_without_and_with_the_hole_e": [0.1, -0.02], "moment_without_and_with_the_hole_muB": [1.72, 0.39], "range_of_the_like_atoms'_initial-state_shifts_from_this_one_eV": [-0.05, 0.07], "correction_for_the_hole's_images_already_included_eV": 0.0}}, {"line": "Co 2p3/2", "atom": "Co12", "which_is": "surface Co bonded to 9 Co, and to Mo of the species", "atoms_like_it_with_itself": 1, "bond_lengths_ang": {"Co": "2.37 to 2.61", "species Mo": [2.57]}, "height_over_the_clean_face's_outermost_heavy_atom_ang": 0.0, "doubt": "The atom has a moment, so its measured line is split by the hole's spin, and this is only about the mean of those parts.", "binding_energy_eV": {"r²SCAN": 778.4, "RPBE": 778.2, "PBEsol": 778.24}, "shifts": [{"from": "the substrate's own line", "eV": {"r²SCAN": -0.02, "RPBE": -0.1, "PBEsol": -0.11}, "initial-state_part_in_r²SCAN_eV": 0.05, "final-state_part_in_r²SCAN_eV": -0.07}], "in_r²SCAN": {"bader_charge_without_and_with_the_hole_e": [-0.03, -0.13], "moment_without_and_with_the_hole_muB": [1.85, 0.49], "correction_for_the_hole's_images_already_included_eV": 0.0}}], "agreement_of_the_functionals": {"shifts_whose_sign_they_agree_on": 9, "shifts_whose_sign_they_disagree_on": 0, "other_shifts_within_0.1_eV_of_zero_in_one_or_more": 3, "their_mean_span": "0.15 eV, or 7% of the shifts' mean size"}, "clean_face's_top_atoms'_binding_energies_in_r²SCAN_eV": ["Co bonded to 9 Co, 0.0 Å deep: 778.28", "Co bonded to 12 Co, 1.9 Å deep: 778.47"], "structure": {"about": "In Å, with z along the outward normal. The atoms with lines are numbered, and the rest of the species and the slab's nearest atoms follow.", "cell_ang": [[9.853, 0.0, 0.0], [-4.927, 8.533, 0.0], [0.0, 0.0, 21.0]], "atoms": ["Mo1 0.00 0.00 0.00", "O2 -0.25 3.15 -0.17", "C3 2.00 -3.78 -0.86", "C4 2.26 0.49 -0.79", "C5 -1.82 -0.65 -0.28", "O6 2.18 0.53 0.43", "O7 2.14 -3.93 0.30", "C8 -0.80 0.84 1.64", "Co9 0.82 1.21 -2.15", "Co10 -2.97 -0.99 -2.25", "Co11 1.99 -5.26 -2.24", "Co12 -0.50 -1.02 -2.31", "C -0.22 2.02 -0.60", "O -2.91 -1.11 -0.12", "O -1.30 1.36 2.52", "C 0.21 -1.70 1.16", "O 0.18 -2.57 1.89", "Co 3.26 1.16 -2.21", "Co 0.78 -3.09 -2.17", "Co 1.97 -0.95 -2.11", "Co 3.22 -3.08 -2.25", "Co -0.44 3.36 -2.25", "Co -1.63 1.16 -2.09", "Co -0.45 -2.39 -4.24", "Co -1.72 -0.24 -4.19", "Co 0.77 -0.25 -4.18", "Co 2.03 -6.65 -4.19", "Co -1.66 -3.14 -2.35", "Co -2.92 -2.38 -4.23", "Co -4.15 -0.26 -4.22", "Co 0.78 -4.51 -4.20", "Co 0.78 -7.35 -2.33", "Co -4.16 -3.09 -2.36", "Co -5.40 -0.97 -2.32", "Co 3.24 -4.52 -4.20", "Co -0.45 -5.26 -2.31", "Co 2.04 3.32 -2.35", "Co 2.00 1.86 -4.21", "Co -0.46 1.87 -4.15", "Co 2.00 -2.38 -4.18", "Co -5.40 -2.39 -4.24"]}, "run_times": ["the ground state of a slab in VASP, in PBEsol and then RPBE and then r²SCAN (77 atoms): 6,645 s on 16 vCPUs (AMD EPYC).", "a core hole of a slab in VASP, in PBEsol and then RPBE and then r²SCAN, 12 runs (77 atoms): 3,942 to 7,727 s each on 16 vCPUs (AMD EPYC, Intel Xeon)."]}